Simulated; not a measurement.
{"formula": "Ca4ScMg5", "space_group": "P4/mmm", "property": "magnetic moments under pressure", "method": {"name": "r²SCAN, from cells of slightly less and more volume with the shape and atoms relaxed, at 0 K", "program": "dft", "known_error": "In our tests of r²SCAN on three strongly magnetic metals, the net moment's fall with pressure was within 12% of the measured one in two of them, but three times too small in YFe₂, and in 29 crystals whose d ln m/d ln V was 1 or more, another meta-GGA found no magnetic order in half, and typically differed by a factor of two in the rest."}, "caution": "The crystal's structure or ground state is in some doubt; see the notes after the results.", "values": {"log_moment_slope_with_log_volume": null, "hydrostatic_bulk_modulus_GPa": 29.7}, "structure": {"cell": {"a": 3.83, "c": 20.136}, "sites": [["Ca", "2g", 0, 0, 0.1867], ["Ca", "2g", 0, 0, 0.3958], ["Sc", "1a", 0, 0, 0], ["Mg", "1d", 0.5, 0.5, 0.5], ["Mg", "2h", 0.5, 0.5, 0.0817], ["Mg", "2h", 0.5, 0.5, 0.2918]], "relaxed_in": "r²SCAN", "starting_structure": "a calculated one from the Alexandria database"}, "ground_state": {"method": "r²SCAN", "program": "dft", "energy_above_hull_meV_per_atom": 40, "magnetic_order": "ferromagnetic", "kind_of_order_is_decided_in_this_method": false}, "notes_on_the_results": {"notes": ["With 2% less and more volume (steps of 0.02 in ln V), and the shape and atoms relaxed, in the same magnetic order, the pressure changes by +0.62 and −0.57 GPa, which is a bulk modulus of 29.7 GPa. Each 1% of volume changes a by 0.32% and c by 0.37%.", "The moments are too weak for a slope, at 0.040 μB per atom. From the squeezed cell to the stretched one, the integral of the spin density's size is 0.040, 0.040 and 0.040 μB per atom.", "The remaining notes are on the crystal's structure and ground state.", "The magnetic order is undecided, since the lowest states are too close to rank with confidence. DFT often gives a metal weak moments that the real one lacks, so this one's may not be real."]}, "run_times": {"this_property": ["r²SCAN relaxation in a fixed cell, 7 runs (10 atoms, 324 k-points, spin-polarised): from 20 s (1 step) to 33 s (3 steps) on 16 vCPUs (AMD EPYC), summing to 2.9 min."]}}